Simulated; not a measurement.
{"formula": "ZrTiAg4", "space_group": "P4/mmm", "property": "electric field gradients and quadrupole couplings", "method": {"name": "r²SCAN", "program": "dft", "known_error": "In our tests on 74 crystals, none a known magnet or with a U, 83 quadrupole couplings lay typically 10% from the measured ones, but small ones can be far off, and in four salts with nearly degenerate d orbitals Fe's Mössbauer splittings were mostly 1.6 to 3 times too large."}, "notes": ["The gradients are for atoms at rest. Vzz is the tensor's principal value of largest size. A coupling is the size of eQVzz/h, for the isotope's tabulated quadrupole moment Q (Stone, IAEA, INDC(NDS)-0833, 2021). A site's number counts its element's sites in the structure's order.", "The gradients are those of the magnetic state, whose order, uneven filling of the orbitals or slight distortion can give a site a gradient or an asymmetry that the structure's symmetry forbids. Where it makes a site's atoms differ, the largest is given. An NQR line leaves out the hyperfine field of that order, which would split it.", "The remaining notes are on the crystal's structure and ground state.", "r²SCAN can give a metal moments that are too large, or that the real one lacks, and can choose the wrong order."], "caution": "Some of these results are doubtful; see the notes after them.", "values": {"sites": {"Zr": {"Vzz_1e21_V_per_m2": 4.64, "asymmetry": 0.0, "isotope": "91Zr", "quadrupole_coupling_size_MHz": 19.8, "highest_NQR_line_MHz": 5.93}, "Ti": {"Vzz_1e21_V_per_m2": 2.78, "asymmetry": 0.0, "Vzz_axis": "along c (towards a neighbouring Ag)", "isotope": "49Ti", "quadrupole_coupling_size_MHz": 16.6, "highest_NQR_line_MHz": 3.56}, "Ag1": {"Vzz_1e21_V_per_m2": -3.09, "asymmetry": 0.0}, "Ag2": {"Vzz_1e21_V_per_m2": 0.45, "asymmetry": 0.0}}}, "structure": {"cell": {"a": 3.468, "c": 8.969}, "sites": [["Zr", "1a", 0, 0, 0], ["Ti", "1d", 0.5, 0.5, 0.5], ["Ag", "2g", 0, 0, 0.3386], ["Ag", "2h", 0.5, 0.5, 0.1799]], "relaxed_in": "r²SCAN", "starting_structure": "a calculated one from the Open Quantum Materials Database"}, "ground_state": {"method": "r²SCAN", "program": "dft", "energy_above_hull_meV_per_atom": 69, "magnetic_order": "ferrimagnetic"}, "notes_on_the_results": {"notes": ["At Zr, Ag1 and Ag2, a coarser mesh of k-points may change the gradient by up to a quarter, or by 0.04 × 10²¹ V/m² where it is small."]}, "run_times": {"this_property": ["r²SCAN single point with electric field gradients, 2 runs (6 atoms, spin-polarised): 25 s (1,620 k-points) and 65 s (3,888 k-points) on 16 vCPUs (AMD EPYC)."]}}